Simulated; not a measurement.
{"material": "amorphous In₂Ti₂O₇ on Ge₇Sn", "family": "amorphous insulators on silicon, germanium and other cubic channels", "design": {"channel": "Ge7Sn", "host": "In", "guest": "Ti", "share": 0.5, "nitrogen": 0}, "what": "band alignment of amorphous In₂Ti₂O₇ and Ge₇Sn(001), as the mean of 10 stacks", "method": "A stack is periodic, with two abrupt interfaces on Ge₇Sn(001), and has no native oxide, interlayer, hydrogen or fixed charge. The insulator has just enough extra anions to take the electrons of the faces' cut bonds. The channel is an unstrained, ordered cell of eight atoms, and not a random alloy. The insulator was melted and quenched between the faces by the learned potential PET-MAD, with every mass set to 25 u, under restraints that keep the channel whole, its back bonds free of anions, the anions apart and the film unpolarised. Then r²SCAN relaxed it for up to about eight steps at one k-point, with the channel's inner planes held, and lined up the two sides by the potentials at their atoms. The insulator's edges are medians over 6 cells of the glass alone, which PET-MAD quenched and r²SCAN relaxed. They are from PBE0 with 1/ε∞ of exact exchange, in one snapshot of PET-MAD's zero-point and 300 K vibrations. The channel's edges are HSE06's at r²SCAN's lattice, with the valence edge raised as spin–orbit coupling raises r²SCAN's. The code is our DFT code, but for the channel's lattice and spin–orbit shift and the glass's ε∞, which are VASP's. The optical permittivity is from r²SCAN in VASP.", "check_against_measurements": {"summary": "This method failed its check, against internal photoemission from one group on 12 channels and photoemission from seven groups on silicon. Between channels, a change in the insulator's conduction edge over the channel's valence edge was 0.68 eV off (root mean square), where 0.5 was allowed and predicting no change gives 0.70. A change of insulator was 0.69 eV off for electrons, against 0.64, and 0.87 for holes, against 0.92. Without silica, both were about twice as far off as predicting no change. Against internal photoemission, the conduction edges of insulators other than silica lay 0.5 eV too low on silicon, on average, and 0.5 eV too high on germanium. Barriers for holes were 0.7 eV too high on average, and Al₂O₃'s and HfO₂'s on silicon 0.9 to 2.3 eV too high. Nine of the alloy channels weren't compared, SiGe among them. The channel's gap, which the barrier for electrons subtracts, is unchecked, as are the density, the permittivity and the bonds.", "properties": {}}, "caveats": ["The potential feels no long-range field, and it sets where the ions near the interface end up, and so the interface's dipole. Melting eight pairs again in r²SCAN moved their mean barriers by up to 0.7 eV, and the standard errors leave that out.", "A stack has a gap if r²SCAN gives it over 0.3 eV at its one k-point. The others are averaged in, and the mean is unsound if they are the majority.", "By our own rule, a cell is partly crystallised if its cations' strongest Bragg peak is over half a perfect crystal's. Glassy ones have 0.15 to 0.4 of it, and some lie between.", "The hybrid's gaps of these glasses can miss those of real films by about 2 eV either way. Silica's is 9.9 eV against a measured 8.9 (Afanas'ev and Stesmans, 2000)."], "caution": "Some of these results are doubtful; see the notes after them.", "percent_of_stacks_with_a_gap": 90.0, "channel_gap_ev": 0.019, "values": {"electron_barrier_ev": 0.97, "hole_barrier_ev": 3.413, "insulator_gap_ev": 4.402, "density_g_cm3": 5.03, "optical_permittivity": 4.481}, "standard_errors_of_sampling": {"electron_barrier_ev": 0.093, "hole_barrier_ev": 0.062, "insulator_gap_ev": 0.08, "density_g_cm3": 0.052, "optical_permittivity": 0.051}, "standard_deviation_between_stacks_ev": 0.181, "with_the_glass_edges_from": {"r2scan": {"electron_barrier_ev": 0.391, "hole_barrier_ev": 2.581}, "hse06": {"electron_barrier_ev": 0.74, "hole_barrier_ev": 3.277}, "dielectric_dependent_pbe0_at_rest": {"electron_barrier_ev": 0.997, "hole_barrier_ev": 3.545}}, "partly_crystallised_but_counted_with_the_rest": {"stacks": "0 of 10", "cells_of_the_glass": "0 of 6"}, "definitions": "The barrier for holes is the channel's valence edge less the insulator's, and that for electrons is the insulator's conduction edge less the channel's. By our own rule, the glass's valence edge passes over one filled level for every 20 anions, which in oxides usually puts it 0.2 to 0.7 eV under the highest, and with nitrogen can put it further. Its conduction edge passes over up to as many empty levels that are spread over fewer than ten atoms.", "notes_on_the_results": {"caveats": ["The channel has next to no gap in this calculation, and any that the real one has would lower the barrier for electrons."]}, "run_times": ["r²SCAN and HSE06 on the channel's crystal in our DFT code (8 atoms): 55 s on 16 vCPUs (Intel Xeon).", "melt, quench and vibrations of the glass with PET-MAD, 6 runs (110 atoms): 2,303 to 4,123 s each on 4 vCPUs (AMD EPYC).", "r²SCAN relaxation of the glass in our DFT code, 6 runs (110 atoms): 194 to 642 s each on 16 vCPUs (AMD EPYC).", "levels of the glass in our DFT code, once with HSE06 and twice with dielectric-dependent PBE0, 6 runs (110 atoms): 297 to 494 s each on 16 vCPUs (AMD EPYC).", "melt and quench of the insulator on the channel with PET-MAD, 10 runs (247 atoms): 1,132 to 3,773 s each on 16 vCPUs (AMD EPYC).", "r²SCAN relaxation of the stack in our DFT code, 10 runs (247 atoms): 368 to 1,317 s each on 16 vCPUs (AMD EPYC, Intel Xeon)."]}